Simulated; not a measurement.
{"formula": "CuAg2In4", "space_group": "C2/m", "property": "electric field gradients and quadrupole couplings", "method": {"name": "r²SCAN", "program": "dft", "known_error": "In our tests on 74 crystals, 83 quadrupole couplings of various elements lay typically 10% from the measured ones, and within 25% four times in five, though small ones can be far off."}, "notes": ["The gradients are for atoms at rest. Vzz is the tensor's principal value of largest size. A coupling is the size of eQVzz/h, for the isotope's tabulated quadrupole moment Q (Stone, IAEA, INDC(NDS)-0833, 2021). A site's number counts its element's sites in the structure's order.", "Spin–orbit coupling is left out, which can move the gradients at and beside In. In our tests it moved some heavy elements' by next to nothing, and Bi's in Bi₂Se₃ by over half.", "At Ag, In1 and In2, a coarser mesh of k-points may change the gradient by up to a quarter, or by 0.04 × 10²¹ V/m² where it is small."], "caution": "Some of these results are doubtful; see the notes after them.", "values": {"sites": {"Cu": {"Vzz_1e21_V_per_m2": -1.95, "asymmetry": 0.24, "Vzz_axis": "towards a neighbouring Ag", "isotope": "63Cu", "quadrupole_coupling_size_MHz": 10.4, "highest_NQR_line_MHz": 5.23}, "Ag": {"Vzz_1e21_V_per_m2": -2.88, "asymmetry": 0.82}, "In1": {"Vzz_1e21_V_per_m2": -13.0, "asymmetry": 0.17, "isotope": "115In", "quadrupole_coupling_size_MHz": 243, "highest_NQR_line_MHz": 40.4}, "In2": {"Vzz_1e21_V_per_m2": -5.85, "asymmetry": 0.76, "isotope": "115In", "quadrupole_coupling_size_MHz": 109, "highest_NQR_line_MHz": 17.3}}}, "structure": {"cell": {"a": 12.695, "b": 4.347, "c": 5.688, "beta": 109.75}, "sites": [["Cu", "2a", 0, 0, 0], ["Ag", "4i", 0.2136, 0, 0.3284], ["In", "4i", 0.1599, 0, 0.7963], ["In", "4i", 0.4472, 0, 0.6997]], "relaxed_in": "r²SCAN", "starting_structure": "a calculated one from the Alexandria database"}, "ground_state": {"method": "r²SCAN", "program": "dft", "energy_above_hull_meV_per_atom": 38, "magnetic_order": "none"}, "notes_on_the_results": {"notes": ["At Cu, a coarser mesh of k-points changes the gradient by 6%.", "By Löwdin's projections, Cu's d orbitals hold 9.74 electrons, and dxy + dx²−y² − (dxz + dyz)/2 − dz² is −0.03, with z along the axis of Vzz. These counts move charge from anions to cations, so they compare only between sites with like neighbours, and to about 0.03 electron. A positive imbalance makes Vzz more positive, but uneven p orbitals, which aren't counted, often outweigh it.", "Where the asymmetry is near 1, Vzz's sign and axis say little."]}, "run_times": {"this_property": ["r²SCAN single point with electric field gradients, 2 runs (7 atoms): 19 s (1,375 k-points) and 31 s (2,880 k-points) on 16 vCPUs (AMD EPYC).", "r²SCAN single point (7 atoms, 648 k-points): 12 s on 16 vCPUs (AMD EPYC).", "Together these used 17 vCPU-minutes."]}}